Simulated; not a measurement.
{"formula": "CaRu2GeAs", "space_group": "I4mm", "property": "orbital make-up of the electronic states", "method": {"name": "r²SCAN, with Löwdin's projections of the states", "program": "our DFT code", "known_error": "In our tests on 61 crystals, our DFT code and VASP agreed within 0.05 eV on a centre and 1 point on a share nine times in ten, but another choice of orbitals often changes a share by 10 to 60% of itself, and typically moves a centre by 0.1 eV, or by 0.3 for an early metal's d and 0.7 for a metal's p."}, "notes": ["Our DFT code projects the states on free atoms' orbitals, made orthogonal by Löwdin's method, and our own script averages over energy, so counts and shares are approximate.", "A shell's centre is the mean energy of the middle 80% of its filled states, over all its element's atoms, and its marks are the means around their 10% and 90% points. Its count includes its share of the bonds, so a formally empty shell has one too.", "Energies are from the Fermi level, and states are counted down to −12 eV, or −17 for Ge 4s, Ge 4p, As 4s and As 4p. A shell may have gaps between its marks, so its centre is a mean and needn't be a level. Weight in a distant band can pull a mark far out, and the centre too.", "Densities of states are of both spins, and are converged to about 5%, except beside narrow peaks and in dips. Those at the Fermi level are averaged over about 0.1 eV, so beside a steep edge they take in its tail.", "The rest of the states lies in shells that aren't named, such as most elements' outer s, or in no orbital, as between the atoms. Most metals' empty p shells aren't projected on, so their neighbours' counts and shares take in part of that weight.", "The empty d shell of Ca is projected on for the shares, and not for the counts.", "The d shell of Ca is wide enough to take in part of the neighbours' states, so its weight at the Fermi level can be too high."], "structure": {"cell": {"a": 4.22, "c": 10.097}, "sites": [["Ca", "2a", 0, 0, 0], ["Ru", "4b", 0, 0.5, 0.2489], ["Ge", "2a", 0, 0, 0.3672], ["As", "2a", 0, 0, 0.6337]], "relaxed_in": "r²SCAN", "starting_structure": "a calculated one from the Open Quantum Materials Database"}, "values": {"filled_shells": {"Ru 4d": {"electrons_per_atom": 7.6, "centre_eV": -2.29, "lower_mark_eV": -4.8, "upper_mark_eV": -0.7}, "Ge 4s": {"electrons_per_atom": 1.4, "centre_eV": -9.08, "lower_mark_eV": -10.5, "upper_mark_eV": -4.6}, "Ge 4p": {"electrons_per_atom": 2.9, "centre_eV": -3.53, "lower_mark_eV": -5.8, "upper_mark_eV": -1.6}, "As 4s": {"electrons_per_atom": 1.6, "centre_eV": -12.09, "lower_mark_eV": -12.6, "upper_mark_eV": -7.2}, "As 4p": {"electrons_per_atom": 3.6, "centre_eV": -4.42, "lower_mark_eV": -6.0, "upper_mark_eV": -1.9}}, "states_at_the_fermi_level_per_eV_per_atom": 0.53, "mean_states_per_eV_per_atom_in_ranges_from_the_fermi_level": {"−1.5 to 0 eV": 0.85, "−0.3 to 0 eV": 0.59, "0 to 0.3 eV": 0.37, "0 to 1.5 eV": 0.36}, "shares_at_the_fermi_level_percent": {"Ru 4d": 59, "Ca 3d": 13, "As 4p": 8, "Ge 4p": 8, "Ge 4s": 3, "As 4s": 2, "the rest": 7}, "states_at_the_fermi_level_per_eV_per_atom_of_its_element": {"Ca 3d": 0.34, "Ru 4d": 0.79, "Ge 4s": 0.078, "Ge 4p": 0.21, "As 4s": 0.053, "As 4p": 0.21}}, "ground_state": {"method": "r²SCAN", "program": "our DFT code", "energy_above_hull_meV_per_atom": 0, "magnetic_order": "none"}, "notes_on_the_results": {"notes": ["Within 1.5 eV of the Fermi level the density of states, per eV and atom and averaged over about 0.1 eV, is highest (1.35) at −1.25 eV. It stays above half of that from −1.78 to −0.63 eV, which reaches beyond those 1.5 eV. Within 1.5 eV of the Fermi level it is lowest (0.27) at +0.60 eV."]}, "run_times": {"this_property": ["Our DFT code, r²SCAN single point with density of states, 2 runs (5 atoms, 9×9×9 k-mesh, 17×17×17 k-mesh for the density of states): 50 to 51 s each on 4 vCPUs (AMD EPYC).", "Of these, the runs added for the analysis of the shells (methods run: r²SCAN) used 3.4 vCPU-minutes.", "Of these, the runs added for the analysis of the Fermi level (methods run: r²SCAN) used 3.3 vCPU-minutes.", "A calculation may also rest on runs that weren't added for it."]}}